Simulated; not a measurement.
{"formula": "AgPO3", "space_group": "P2_1/c", "property": "electric field gradients and quadrupole couplings", "method": {"name": "r²SCAN", "program": "dft", "known_error": "In our tests on 74 crystals, 83 quadrupole couplings of various elements lay typically 10% from the measured ones, and within 25% four times in five, though small ones can be far off."}, "notes": ["The gradients are for atoms at rest. Vzz is the tensor's principal value of largest size. A coupling is the size of eQVzz/h, for the isotope's tabulated quadrupole moment Q (Stone, IAEA, INDC(NDS)-0833, 2021). A site's number counts its element's sites in the structure's order.", "The remaining notes are on the crystal's structure and ground state.", "A crystal with this formula and space group has been made, but this one began from another, predicted structure, and needn't have the same arrangement of atoms.", "r²SCAN puts Cu's and Ag's filled d levels too high, so such a compound's gap is typically 0.8 to 1.5 eV too narrow, and can close."], "caution": "The crystal's structure or ground state is in some doubt; see the notes after the results.", "structure": {"cell": {"a": 5.826, "b": 4.278, "c": 11.271, "beta": 109.72}, "sites": [["Ag", "4e", 0.1685, 0.1391, 0.4221], ["P", "4e", 0.3563, 0.6277, 0.6709], ["O", "4e", 0.1174, 0.0072, 0.1679], ["O", "4e", 0.3841, 0.7743, 0.5564], ["O", "4e", 0.4335, 0.6309, 0.2868]], "relaxed_in": "r²SCAN", "starting_structure": "a calculated one from the Materials Project"}, "values": {"sites": {"Ag": {"Vzz_1e21_V_per_m2": -12.2, "asymmetry": 0.18}, "P": {"Vzz_1e21_V_per_m2": -7.41, "asymmetry": 0.64}, "O1": {"Vzz_1e21_V_per_m2": 6.89, "asymmetry": 0.66, "Vzz_axis": "towards a neighbouring P", "isotope": "17O", "quadrupole_coupling_size_MHz": 4.26, "highest_NQR_line_MHz": 1.19}, "O2": {"Vzz_1e21_V_per_m2": 7.98, "asymmetry": 0.39, "Vzz_axis": "towards a neighbouring P", "isotope": "17O", "quadrupole_coupling_size_MHz": 4.94, "highest_NQR_line_MHz": 1.44}, "O3": {"Vzz_1e21_V_per_m2": 13.2, "asymmetry": 0.37, "Vzz_axis": "at 24° to its shortest bond (to P)", "isotope": "17O", "quadrupole_coupling_size_MHz": 8.17, "highest_NQR_line_MHz": 2.39}}}, "ground_state": {"method": "r²SCAN", "program": "dft", "energy_above_hull_meV_per_atom": 14, "magnetic_order": "none"}, "notes_on_the_results": {"notes": ["By Löwdin's projections, O1's p orbital along the axis of Vzz holds 1.58 electrons, and the two across it 1.75 each on average; O2's p orbital along the axis of Vzz holds 1.57 electrons, and the two across it 1.77 each on average; O3's p orbital along the axis of Vzz holds 1.48 electrons, and the two across it 1.80 each on average. These counts move charge from anions to cations, so they compare only between sites with like neighbours, and to about 0.03 electron. In our tests such counts followed large changes of a gradient, but not always those of about 10%.", "The remaining notes are on the crystal's structure and ground state.", "The crystal's relaxation moved far from the starting structure.", "The crystal lies 14 meV per atom above another structure of this formula, a measured one (COD 2229539) in space group P2_1/c too but with its atoms arranged differently."]}, "run_times": {"this_property": ["r²SCAN single point with electric field gradients (20 atoms, 150 k-points): 13 s on 16 vCPUs (Intel Xeon).", "r²SCAN single point (20 atoms, 150 k-points): 16 s on 16 vCPUs (Intel Xeon).", "Together these used 7.7 vCPU-minutes."]}}